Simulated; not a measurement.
{"formula": "KLiInAs2", "space_group": "C2/m", "property": "band gap", "method": {"name": "HSE06, without phonons or spin–orbit coupling, but for the values that name the coupling", "program": "dft", "known_error": "In our tests on 27 semiconductors to which it gave under 1 eV, HSE06 missed the measured gap by 0.2 eV on average."}, "notes": ["HSE06's band edges were sought on its k-mesh, at points where the ground state's bands lie at or near their edges, and where its own levels pointed to a narrower gap. So a place that symmetry doesn't fix is usually taken from those bands, and is only rough.", "Coordinates of k are in the reciprocal axes of the conventional cell."], "values": {"band_gap_eV": 0.6, "gap_type": "indirect", "valence_top_at": "zone-boundary point k = (0, 0, 0.5)", "conduction_bottom_at": "near k = (0.33, 0, −0.33)", "least_direct_gap_eV": 0.67, "least_direct_gap_at": "near k = (0.37, 0, −0.35)", "band_gap_with_spin_orbit_eV": 0.59}, "structure": {"cell": {"a": 13.698, "b": 4.539, "c": 8.642, "beta": 112.3}, "sites": [["K", "4i", 0.2062, 0, 0.1521], ["Li", "4i", 0.3495, 0, 0.5666], ["In", "4i", 0.0127, 0, 0.7025], ["As", "4i", 0.1598, 0, 0.5778], ["As", "4i", 0.4553, 0, 0.1021]], "relaxed_in": "r²SCAN+rVV10", "starting_structure": "a calculated one from the Alexandria database"}, "ground_state": {"method": "r²SCAN+rVV10", "program": "dft", "energy_above_hull_meV_per_atom": 39, "band_gap_eV": 0.31, "magnetic_order": "none"}, "notes_on_the_results": {"notes": ["At their nearest, the two edges' k-points lie 0.25 Å⁻¹ apart.", "The gap with spin–orbit coupling is HSE06's, less the 0.01 eV that the coupling takes from the gap in r²SCAN on this structure."]}, "run_times": {"this_property": ["HSE06 single point with band energies (10 atoms, 72 k-points, bands at 4 k-points): 15 s on 16 vCPUs (AMD EPYC).", "r²SCAN single point, 2 runs (10 atoms): 7 s (36 k-points) and 20 s (200 k-points) on 4 vCPUs (Intel Xeon).", "r²SCAN single point with band energies (10 atoms, 108 k-points, bands at 179 k-points): 10 s on 16 vCPUs (Intel Xeon).", "r²SCAN single point with band energies, 3 runs (10 atoms, 108 k-points): from 17 s (bands at 30 k-points) to 21 s (bands at 45 k-points) on 4 vCPUs (Intel Xeon), summing to 56 s.", "r²SCAN+SOC single point with band energies (10 atoms, 72 k-points, with a search for the band edges over many further k-points): 12 s on 16 vCPUs (Intel Xeon).", "Together these used 15 vCPU-minutes.", "Of these, the runs added for a study of the band edges with spin–orbit coupling (methods run: r²SCAN, r²SCAN+SOC) used 11 vCPU-minutes.", "A calculation may also rest on runs that weren't added for it."]}}